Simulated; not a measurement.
{"formula": "Rb2PaNp2Se6", "space_group": "C2/m", "property": "electric field gradients and quadrupole couplings", "method": {"name": "r²SCAN+rVV10", "program": "dft", "known_error": "In our tests on 74 crystals, none a known magnet or with a U, 83 quadrupole couplings lay typically 10% from the measured ones, but small ones can be far off, and in four salts with nearly degenerate d orbitals Fe's Mössbauer splittings were mostly 1.6 to 3 times too large."}, "notes": ["The gradients are for atoms at rest. Vzz is the tensor's principal value of largest size. A coupling is the size of eQVzz/h, for the isotope's tabulated quadrupole moment Q (Stone, IAEA, INDC(NDS)-0833, 2021). A site's number counts its element's sites in the structure's order.", "Spin–orbit coupling is left out, which can move the gradients at and beside Pa and Np. In our tests it moved some heavy elements' by next to nothing, and Bi's in Bi₂Se₃ by over half.", "The gradients are those of the magnetic state, whose order, uneven filling of the orbitals or slight distortion can give a site a gradient or an asymmetry that the structure's symmetry forbids. Where it makes a site's atoms differ, the largest is given. An NQR line leaves out the hyperfine field of that order, which would split it.", "The remaining notes are on the crystal's structure and ground state.", "Few compounds of Pa have been made, so a missing competing phase is likelier than usual.", "A partly filled 5f shell has several states in r²SCAN, and a calculation can end in one that is up to 0.1 eV per atom above the lowest, with another gap and another ranking of the magnetic orders.", "The ground state's moments on protactinium and neptunium are the spins alone, without the orbital moments that spin–orbit coupling brings. The real moments on protactinium and neptunium, and their order, may be quite different, or they may vanish.", "r²SCAN puts the filled 5f levels of protactinium and neptunium too high and the empty ones too low, so the real gap may be much wider than r²SCAN's.", "With spin–orbit coupling a gap in r²SCAN+rVV10 is usually too narrow, so it needn't be nearer the real one than the gap without.", "r²SCAN+rVV10 can choose the wrong magnetic order, or give one to a crystal that really has none."], "caution": "The crystal's structure or ground state is in some doubt; see the notes after the results.", "structure": {"cell": {"a": 7.392, "b": 12.756, "c": 8.399, "beta": 107.14}, "sites": [["Rb", "4g", 0, 0.1687, 0], ["Pa", "2c", 0, 0, 0.5], ["Np", "4h", 0, 0.3336, 0.5], ["Se", "4i", 0.2571, 0, 0.3028], ["Se", "8j", 0.2296, 0.1635, 0.6972]], "relaxed_in": "r²SCAN+rVV10", "starting_structure": "a calculated one from the Alexandria database"}, "values": {"sites": {"Rb": {"Vzz_1e21_V_per_m2": -3.94, "asymmetry": 0.11, "Vzz_axis": "at 46° to its shortest bond (to Se)", "isotope": "87Rb", "quadrupole_coupling_size_MHz": 12.7, "highest_NQR_line_MHz": 6.37}, "Pa": {"Vzz_1e21_V_per_m2": null}, "Np": {"Vzz_1e21_V_per_m2": null}, "Se1": {"Vzz_1e21_V_per_m2": -2.06, "asymmetry": 0.18}, "Se2": {"Vzz_1e21_V_per_m2": 0.86, "asymmetry": 0.64}}}, "ground_state": {"method": "r²SCAN+rVV10", "program": "dft", "energy_above_hull_meV_per_atom": 15, "magnetic_order": "ferromagnetic", "kind_of_order_is_decided_in_this_method": false}, "notes_on_the_results": {"notes": ["In 10²¹ V/m², Vzz comes out as +9.08 (asymmetry 0.62) at Pa and +11.5 (asymmetry 0.34) at Np. That isn't given as a value, since the f shell may be partly filled, and this calculation can't be relied on for which of its orbitals are filled.", "The remaining notes are on the crystal's structure and ground state.", "The magnetic order is undecided, since the lowest states are too close to rank with confidence.", "The gap depends on the order: in r²SCAN+rVV10 and on the same k-points, another state, with opposed spins and no net moment, has a gap that is 0.05 eV wider."]}, "run_times": {"this_property": ["r²SCAN+rVV10 single point with electric field gradients (11 atoms, 100 k-points, spin-polarised): 2.5 min on 16 vCPUs (Intel Xeon)."]}}